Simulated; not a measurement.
{"formula": "Sr2Ag4Sn3Ge", "space_group": "P-4m2", "property": "plasma frequency and Fermi velocity", "method": {"name": "r²SCAN", "program": "The DFT code and BoltzTraP2 26.3.1", "known_error": "In our tests on 28 metals, its plasma frequencies missed the measured ones by 13% in the median and were mostly too high, most of all in the magnets Fe and FeSn, at 1.7 and 2.6 times the measured."}, "notes": ["BoltzTraP2 interpolated the bands from 1350 irreducible k-points. The sums over the Fermi surface are at 300 K, without spin–orbit coupling. The plasma frequency is Drude's, unscreened. All electrons are taken to have one mean free path λ, which isn't calculated. Correlations that make electrons heavier are left out."], "values": {"plasma_frequency_eV": 5.04, "rms_fermi_velocity_1e5_m_per_s": 7.7, "resistivity_times_mean_free_path_1e-16_ohm_m2": 15.4, "lowest_plasma_frequency_eV": 4.33, "highest_plasma_frequency_eV": 5.37, "resistivity_times_mean_free_path_along_best_axis_1e-16_ohm_m2": 13.5, "resistivity_times_mean_free_path_along_worst_axis_1e-16_ohm_m2": 21.7}, "structure": {"cell": {"a": 4.632, "c": 11.511}, "sites": [["Sr", "2g", 0, 0.5, 0.251], ["Ag", "1a", 0, 0, 0], ["Ag", "1b", 0.5, 0.5, 0], ["Ag", "2g", 0, 0.5, 0.6309], ["Sn", "1c", 0.5, 0.5, 0.5], ["Sn", "2g", 0, 0.5, 0.8663], ["Ge", "1d", 0, 0, 0.5]], "relaxed_in": "r²SCAN", "starting_structure": "a calculated one from the Alexandria database"}, "ground_state": {"method": "r²SCAN", "program": "dft", "energy_above_hull_meV_per_atom": 55, "magnetic_order": "none"}, "notes_on_the_results": {"notes": ["The plasma frequency is 5.37 eV in the ab plane and 4.33 along c, with a root mean square of 5.04. On their own k-mesh, these sums have 0.41 states per eV and atom at the Fermi level.", "The resistivity times λ is 13.5 × 10⁻¹⁶ Ω m² in the ab plane and 21.7 along c, with a harmonic mean of 15.4."]}, "run_times": {"this_property": ["r²SCAN single point with band energies (10 atoms, 196 k-points, bands at 40 k-points): 28 s on 4 vCPUs (AMD EPYC).", "r²SCAN single point with band energies, 9 runs (10 atoms, 196 k-points): from 14 s (bands at 92 k-points) to 46 s (bands at 320 k-points) on 16 vCPUs (AMD EPYC), summing to 5.5 min.", "BoltzTraP2, band interpolation and Boltzmann transport, 5 runs (10 atoms): from 6 s (5 bands, 40 irreducible k-points) to 15 s (6 bands, 1,350 irreducible k-points) on 4 vCPUs (AMD EPYC), summing to 43 s.", "Together these used 92 vCPU-minutes."]}}